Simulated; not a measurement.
{"formula": "Y2AsSe", "space_group": "R-3m", "property": "relaxed structure and formation energy", "method": {"name": "r²SCAN", "program": "dft", "known_error": "On compounds other than oxides and halides in our tests, it missed measured formation enthalpies by 0.06 eV per atom and volumes by 1.6% on average. Its competing phases and elements may have used any of our builds. Put on one zero, their energies agreed within 0.13 meV per atom in nine of ten, but about one magnetic run in fifty ended in another state."}, "notes": ["A learned potential took the relaxation's first steps, and DFT finished it. No distortion of lower symmetry was looked for, except any that an order of spins or orbitals brings, so the crystal may be unstable against one.", "The hull is built from a list of measured and predicted phases of these elements, in the same method. Most of those were relaxed by a learned potential and then loosely by DFT, which in a few left the potential's cell as it was.", "In our tests the cohesive energies of 22 transition metals missed by 0.4 eV per atom on average, and a compound carries its elements' errors in proportion.", "The states at the Fermi level are averaged over about 0.1 eV.", "The formation energy is relative to hcp Y (ferromagnetic in r²SCAN, unlike the real metal; the moments lower that metal by about 40 meV per Y atom), black As (not its usual form) and trigonal Se."], "caution": "Some of these results are doubtful; see the notes after them.", "values": {"formation_energy_eV_per_atom": -1.984, "energy_above_hull_meV_per_atom": 0, "cohesive_energy_eV_per_atom": 5.39, "band_gap_eV": 0.0, "states_at_fermi_level_per_eV_per_atom": 0.34, "unenhanced_sommerfeld_coefficient_mJ_per_K2_per_mol_of_atoms": 0.8, "density_g_per_cm3": 5.65, "volume_Å3_per_atom": 24.36, "magnetic_order": "none", "dimensions_of_bonding": 3, "is_polar": false, "nearest_neighbours_Å": {"Y–As": 2.85, "Y–Se": 2.95}, "neighbours": {"Y": "3 As at 2.85 Å and 3 Se at 2.95 Å [YAs₃Se₃ octahedron]", "As": "6 Y at 2.85 Å", "Se": "6 Y at 2.95 Å"}, "shortest_distances_of_other_pairs_Å": {"Y–Y": 3.97}, "lowest_mixture_of_other_formulas": [{"formula": "Y8As3Se5", "space_group": "R-3m", "share_of_atoms": 0.571, "formation_energy_eV_per_atom": -1.996, "structure_is_by_analogy": true}, {"formula": "Y3As2Se", "space_group": "Immm", "share_of_atoms": 0.429, "formation_energy_eV_per_atom": -1.952, "structure_is_from": "OQMD"}], "energy_above_that_mixture_meV_per_atom": -7}, "structure": {"cell": {"a": 4.094, "c": 20.141}, "sites": [["Y", "6c", 0, 0, 0.2543], ["As", "3a", 0, 0, 0], ["Se", "3b", 0, 0, 0.5]], "relaxed_in": "r²SCAN", "before_relaxation": {"source": "a calculated one from the Alexandria database", "space_group": "R-3m", "cell": {"a": 4.102, "c": 20.225}, "sites": [["Y", "6c", 0, 0, 0.2543], ["As", "3a", 0, 0, 0], ["Se", "3b", 0, 0, 0.5]]}}, "notes_on_the_results": {"notes": ["Through its 3 As and 3 Se, Y shares edges with 12 Y, and corners with 6 Y (Y–As/Se–Y 180°).", "Another structure of this formula, one built by analogy with a form of Sm₂AsSe, in space group I4_1/amd, lies 1 meV per atom above the crystal, which counts as a tie, and has nearly the same volume.", "The relaxed crystal is itself among the listed phases, one built by analogy with a form of Sm₂AsSe.", "No lower state came from starting with parallel spins."]}, "run_times": {"relaxation_and_ground_state": ["The learned potential PET-MAD, first guess at the structure, which DFT may not use (4 atoms): 15 s on 4 vCPUs (Intel Xeon).", "r²SCAN single point, 4 runs (4 atoms): from 5 s (392 k-points, light settings) to 7 s (392 k-points, spin-polarised, light settings) on 4 vCPUs (AMD EPYC), summing to 25 s.", "r²SCAN relaxation (4 atoms, 500 k-points, 4 steps): 11 s on 4 vCPUs (AMD EPYC).", "r²SCAN relaxation (4 atoms, 2,048 k-points, 5 steps): 12 s on 16 vCPUs (AMD EPYC).", "r²SCAN single point with band energies (4 atoms, 500 k-points, bands at 213 k-points): 9 s on 4 vCPUs (AMD EPYC).", "Together these used 7.2 vCPU-minutes."]}}